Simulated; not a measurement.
{"formula": "NiAuF", "space_group": "Cmc2_1", "property": "surface energy and work function", "of": {"face": "(0 2 1)", "terminations": ["half a plane of Au, with F at 0.28 Å beneath it as cut", "half a plane of Au, with Au at 1.62 Å and Ni at 1.77 Å beneath it as cut"]}, "method": {"name": "r²SCAN on a slab", "program": "dft", "known_error": "In our r²SCAN tests on four faces of Fe and Ni, work functions were 0.25 to 1.0 eV too low, and Fe's mean surface energy matched measurement; other magnets' are untested."}, "notes": ["The slab was started in the crystal's magnetic order, and no other was tried at the face.", "The surface stress is rough: in our test on one face of a metal, it went from 0.8 to 1.9 N/m with the mesh and the thickness.", "The moments are sizes, for each element's outermost atoms, however deep those lie. Each is within a sphere whose radius is about 0.4 of its atom's shortest bond, so a change in that bond at the face changes the value by that alone.", "The cut leaves half of one plane on each side, and a face that ends in a whole plane can have very different values.", "The cut breaks 8.9 Ni–Au (2.63 to 2.75 Å), 4.5 Au–Au (2.66 Å) and 4.5 Ni–F (2.05 Å) bonds per nm², for the two new faces together.", "The slab's two sides differ, so its energy and stress are their means, and any pair of numbers is in the order of the terminations.", "The slab is bare and stoichiometric. A learned potential (PET-OMat) chose its cut and starting positions, from which r²SCAN relaxed it, with its middle held. A reconstruction may have been missed, and no other thickness was tried.", "The values leave out spin–orbit coupling.", "The remaining notes are on the crystal's structure and ground state.", "Without a U, r²SCAN can turn an insulating oxide or halide with moments into a metal.", "r²SCAN can give a metal moments that are too large, or that the real one lacks, and can choose the wrong order."], "structure": {"cell": {"a": 2.806, "b": 12.073, "c": 5.212}, "sites": [["Ni", "4a", 0, 0.1529, 0], ["Au", "4a", 0, 0.4777, 0.2005], ["F", "4a", 0, 0.2644, 0.7041]], "relaxed_in": "r²SCAN", "starting_structure": "a calculated one from the Alexandria database", "slab": {"atoms": 36, "thickness_A": 11.8, "surface_cell": {"a": 2.81, "b": 15.95, "gamma": 90.0}}}, "values": {"mean_surface_energy_J_per_m2": 0.77, "work_function_eV": [5.79, 4.48], "mean_tensile_surface_stress_averaged_over_directions_N_per_m": 1.1, "outer_atoms_move_out_from_slab_middle_A": [{"Au": -0.01}, {"Au": -0.06}], "moment_within_spheres_of_topmost_atoms_μB": [{"Ni": 1.46}, {"Ni": 1.15}], "their_moment_within_spheres_in_the_crystal_μB": [{"Ni": 1.39}, {"Ni": 1.39}]}, "ground_state": {"method": "r²SCAN", "program": "dft", "energy_above_hull_meV_per_atom": 277, "magnetic_order": "antiferromagnetic"}, "notes_on_the_results": {"notes": ["Another cut of this face gives 0.69 J/m², as the mean of its two sides."]}, "run_times": {"this_property": ["The learned potential PET-OMat, first guess at the structure, which DFT may not use (6 atoms): 8 s on 4 vCPUs (AMD EPYC).", "The learned potential PET-OMat, screening and relaxations of candidate slabs, 3 runs (at most 96 atoms): from 34 s (1 face) to 4.1 min (13 faces) on 16 vCPUs, summing to 6.0 min.", "r²SCAN relaxation in a fixed cell, 4 runs (spin-polarised, cell with vacuum): from 54 s (18 atoms, 65 k-points, 6 steps) to 7.8 min (48 atoms, 21 k-points, 8 steps) on 16 vCPUs (AMD EPYC), summing to 14 min.", "r²SCAN single point, 8 runs (spin-polarised): from 64 s (6 atoms, 2,380 k-points) to 10 min (48 atoms, 50 k-points, cell with vacuum) on 16 vCPUs, summing to 25 min.", "Together these used 12 vCPU-hours.", "These runs were for 4 cuts of its faces together."]}}